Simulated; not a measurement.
{"formula": "AgC3N2H6S", "space_group": "P-1", "property": "lattice thermal conductivity", "of": {"temperature_K": 300}, "method": {"name": "the phonons' Boltzmann equation with three-phonon, four-phonon and isotope scattering, and wave-like tunnelling between branches, on forces from r²SCAN+rVV10", "program": "The DFT code, phono3py 4.13 and FourPhonon 1.3, with our own scripts for the force constants", "known_error": "In our tests near 300 K, some in PBEsol, crystals that were too anharmonic for this method or had imaginary modes came out at 0.3 to 4 times the measured value."}, "notes": ["Wavevectors q are in the reciprocal axes of the conventional cell.", "The remaining notes are on the crystal's structure and ground state.", "r²SCAN+rVV10 puts Cu's and Ag's filled d levels too high, so such a compound's gap is typically 0.6 to 1.1 eV too narrow, and can close."], "caution": "Some of these results are doubtful; see the notes after them.", "values": {"conductivity_W_per_m_K": null}, "structure": {"cell": {"a": 5.909, "b": 6.994, "c": 7.371, "alpha": 73.72, "beta": 70.31, "gamma": 81.85}, "sites": [["Ag", "2i", 0.0287, 0.1491, 0.1051], ["C", "2i", 0.3915, 0.7541, 0.1337], ["C", "2i", 0.4621, 0.0629, 0.4116], ["C", "2i", 0.4997, 0.7169, 0.6337], ["N", "2i", 0.2424, 0.6766, 0.6912], ["N", "2i", 0.3988, 0.2592, 0.9345], ["H", "2i", 0.1904, 0.7002, 0.5679], ["H", "2i", 0.2215, 0.5295, 0.7613], ["H", "2i", 0.2708, 0.0466, 0.4383], ["H", "2i", 0.3956, 0.3421, 0.4953], ["H", "2i", 0.4381, 0.9907, 0.7216], ["H", "2i", 0.4358, 0.3632, 0.242], ["S", "2i", 0.0977, 0.7668, 0.2354]], "relaxed_in": "r²SCAN+rVV10", "starting_structure": "a measured one from the Crystallography Open Database"}, "ground_state": {"method": "r²SCAN+rVV10", "program": "dft", "energy_above_hull_meV_per_atom": 168, "magnetic_order": "none"}, "notes_on_the_results": {"notes": ["The conductivity isn't settled, since at 300 K the calculated widths of its phonons are on average 38.3% of their frequencies, counting none as over 100%, and we trust this perturbation theory only up to 8%. Without four-phonon scattering, whose calculated rates are unsure once they are so high, the mean width would be 9.7%. The fitted force constants give no imaginary phonon.", "Much of the heat would pass by tunnelling between modes, which this method overestimates in a crystal of weakly bound layers, chains or molecules. The solution itself came to 1.90 W/(m K), as a mean over directions. That and the figures below may be far off, and count as no values. In our tests, crystals that were too anharmonic mostly came out at 0.4 to 0.9 times their measured conductivities, but CuI at 4 times. The force constants were fitted to the forces in 142 randomly displaced supercells, with Born charges found by perturbation theory with r²SCAN.", "By direction, the solution came to 2.04 W/(m K) along a, 1.35 along b and 2.24 along c, and its principal values are 1.33, 1.93 and 2.43. The lowest lies 9° from b. The lowest isn't settled, since much of it is tunnelling between modes, which this method overestimates across weakly bound layers or chains.", "The heat capacity is 1.74 MJ/(m³ K). In displacements as large as classical thermal motion's, the cubic forces are 16% of the harmonic ones. The strongest bonds set that figure, which says little of a loosely held atom. Over all the modes, most of which carry little heat, the phonons' widths are on average 38.3% of their frequencies, and would be 9.7% without four-phonon scattering. Four-phonon collisions make 49% of the scattering of those that carry the heat.", "Half of the heat is carried by phonons below 29 cm⁻¹, and nine tenths below 83, in a spectrum that reaches 3495 and whose widest gap runs from 2149 to 2976. Half is carried by free paths of over 3.2 nm, in modes that hold 0.54% of the heat capacity. Half is carried by phonons that are faster than 1.6 km/s, and half by those that live longer than 1.7 ps. These medians follow whichever modes still carry the heat, so more scattering can raise them.", "By frequency, in steps of 20 cm⁻¹ from zero, the shares of the heat are 32, 39, 13, 5, 4, 2 and 2%, with 4% above 140. By branch, counted from the lowest at each wavevector, the first 6 carry 23, 28, 5, 22, 5 and 2%, and the other 72 together 16%.", "These are the 8 modes with the largest shares of the heat on this mesh of 245 wavevectors, each with its number of equivalent wavevectors, its frequency, speed and lifetime, and their joint share: branch 2 at q = (1/7, 0, 0), ×2, 13 cm⁻¹, 1.7 km/s, 11 ps, 6.1%; branch 2 at q = (0, 1/7, 0), ×2, 12 cm⁻¹, 1.6 km/s, 12 ps, 4.7%; branch 1 at q = (1/7, 0, 1/5), ×2, 17 cm⁻¹, 2.7 km/s, 2.7 ps, 3.9%; branch 2 at q = (0, 0, 1/5), ×2, 22 cm⁻¹, 2.2 km/s, 3.4 ps, 3.6%; branch 2 at q = (1/7, 1/7, 1/5), ×2, 20 cm⁻¹, 2.8 km/s, 2.2 ps, 3.5%; branch 4 at q = (1/7, 0, 0), ×2, 35 cm⁻¹, 3.2 km/s, 1.6 ps, 3.2%; branch 4 at q = (0, 1/7, 1/5), ×2, 30 cm⁻¹, 2.2 km/s, 2.5 ps, 2.5%; branch 4 at q = (1/7, 1/7, 0), ×2, 36 cm⁻¹, 2.8 km/s, 1.7 ps, 2.3%. The modes nearest Γ also stand for the longer waves that the mesh misses, so their shares, and those of the lowest frequencies, depend on the mesh. The four-phonon rates are sampled at random, so the lifetime and share of a mode that is scattered mostly that way can be far off.", "It would be 9% higher without four-phonon scattering, the same with one isotope of each element, and the same by relaxation times, which treat every collision as resisting the flow. Tunnelling between modes gives 94% of it, or 1.8 W/(m K), which is left out of the shares of the heat above. In grains of 100 nm, whose walls scatter every phonon, it is 1.89 W/(m K), or 99% as much. That includes 1.8 W/(m K) of tunnelling, which was calculated again with the walls' scattering added to the modes' widths. Of the heat in those grains, tunnelling aside, half is carried below 30 cm⁻¹ and nine tenths below 85, and the lowest three branches carry 54%. Tunnelling isn't calculated again for the mean values without four-phonon scattering and with one isotope of each element, but is held at 1.8 W/(m K).", "By the fitted force constants, the lowest optical mode at Γ is 26 cm⁻¹, with 85% of its kinetic energy on Ag and 11% on S; and the lowest mode of the waves that double the cell, at q = (0, 1/2, 0), is 21 cm⁻¹, moving the atoms mostly along c, with 68% of its kinetic energy on Ag, 11% on S and 11% on C. Under 40 cm⁻¹ the fit can be off by tens of cm⁻¹, and can hide a weak instability. A mode can be low because its atoms are heavy, so these shares needn't show which atom is held most loosely.", "At 300 K its phonons are strongly damped. Heat then also shifts their frequencies, which is left out, and can change the value by a third or more. The widths and the four-phonon share may be too high, and the conductivity too low, since the crystal has stiff bonds, with phonons up to 3495 cm⁻¹, and where such bonds swing, as in a molecular ion, this method can overstate four-phonon scattering. Hydrogen's zero-point motion is large, and its effect on the force constants is left out. In our test, r²SCAN gave LiH 1.5 times its measured conductivity, and NaH 3 times a pressed pellet's.", "In its harmonic spectrum, by frozen waves, a mode at Γ or on the zone's boundary is too soft, beside the calculation's noise, to be sure of its frequency or that it's real.", "The remaining notes are on the crystal's structure and ground state.", "Its volume ends 6% smaller than in the measured structure from which it began. The calculation leaves out thermal and zero-point expansion."]}, "run_times": {"this_property": ["Drawing of randomly displaced supercells: 5 s on 4 vCPUs (AMD EPYC).", "r²SCAN+rVV10 single point, 146 runs: from 4 s (78 atoms, 4 k-points) to 33 s (130 atoms, 2×2×2 k-mesh) on 16 vCPUs, summing to 27 min.", "r²SCAN DFPT permittivity and Born charges with their ground state (26 atoms, 36 k-points, further k-points of its own for the field's response): 9 s on 16 vCPUs (AMD EPYC).", "phono3py and FourPhonon, phonon Boltzmann transport with three-phonon scattering and randomly sampled four-phonon processes, after a fit of force constants to given forces (26 atoms, 245 three-phonon q-points): 26 min on 16 vCPUs (Intel Xeon).", "Together these used 14 vCPU-hours."]}}